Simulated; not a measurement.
{"formula": "Rb6O2Se", "space_group": "C2/m", "property": "relaxed structure and formation energy", "method": {"name": "r²SCAN+rVV10", "program": "dft"}, "notes": ["The hull is built from a list of measured and predicted phases of these elements, in the same method. Most of those were relaxed by a learned potential and then loosely by DFT, which in a few left the potential's cell as it was.", "A label such as Rb1 counts that element's sites, in the structure's order.", "The formation energy is relative to bcc Rb, O₂ molecules and trigonal Se.", "Our list of phases has no other structure of this formula, so none was compared."], "caution": "Some of these results are doubtful; see the notes after them.", "values": {"formation_energy_eV_per_atom": -1.104, "energy_above_hull_meV_per_atom": 74, "cohesive_energy_eV_per_atom": 2.59, "band_gap_eV": 0.58, "gap_is_direct": false, "least_direct_gap_eV": 0.62, "density_g_per_cm3": 3.12, "volume_Å3_per_atom": 36.91, "magnetic_order": "none", "dimensions_of_bonding": 3, "is_polar": false, "nearest_neighbours_Å": {"Rb–O": 2.64, "Rb–Se": 3.39}, "neighbours": {"Rb1": "2 O at 2.70 and 2.72 Å (104° apart), 1 Rb at 3.34 Å and 1 Se at 3.42 Å [RbO₂Se, flat, with angles of 104, 118 and 138°]", "Rb2": "3 O (1 at 2.81 and 2 at 2.85 Å), 5 Rb (2 at 3.53, 1 at 3.56 and 2 at 3.72 Å) and 1 Se at 3.84 Å", "Rb3": "1 O at 2.64 Å and 2 Se at 3.39 Å [RbOSe₂, with angles of 107 and 114°]", "O": "6 Rb at 2.64 to 2.85 Å", "Se": "8 Rb (4 at 3.39, 2 at 3.42 and 2 at 3.84 Å)"}, "lowest_mixture_of_other_formulas": [{"formula": "Rb2O", "space_group": "Fm-3m", "share_of_atoms": 0.5, "formation_energy_eV_per_atom": -1.123, "structure_is_from": "the Materials Project"}, {"formula": "Rb6OSe2", "space_group": "P-3m1", "share_of_atoms": 0.5, "formation_energy_eV_per_atom": -1.233, "structure_is_by_analogy": true}], "energy_above_that_mixture_meV_per_atom": 74}, "structure": {"cell": {"a": 13.923, "b": 5.456, "c": 10.14, "beta": 120.39}, "sites": [["Rb", "4i", 0.0164, 0, 0.6747], ["Rb", "4i", 0.2622, 0, 0.3987], ["Rb", "4i", 0.3319, 0, 0.8893], ["O", "4i", 0.1766, 0, 0.5966], ["Se", "2a", 0, 0, 0]], "relaxed_in": "r²SCAN+rVV10", "before_relaxation": {"source": "a calculated one from the Alexandria database", "space_group": "C2/m", "cell": {"a": 14.288, "b": 5.61, "c": 10.323, "beta": 120.49}, "sites": [["Rb", "4i", 0.0193, 0, 0.6772], ["Rb", "4i", 0.2683, 0, 0.4057], ["Rb", "4i", 0.3374, 0, 0.8811], ["O", "4i", 0.1753, 0, 0.5922], ["Se", "2a", 0, 0, 0]]}}, "notes_on_the_results": {"notes": ["DFT reaches this structure both by itself and after a learned potential has taken the relaxation's first steps. No distortion of lower symmetry was looked for, except any that an order of spins or orbitals brings, so the crystal may be unstable against one.", "With a gap as narrow as this crystal's, r²SCAN+rVV10 can put the wrong valley lowest, as it does in Ge.", "The relaxed crystal is itself among the listed phases, one from Alexandria.", "No moments survive from a start with parallel spins.", "The band gap is indirect, from the zone-boundary point k = (1, 0, 0) to Γ. The least direct gap lies at Γ. Here k is in the reciprocal axes of the conventional cell.", "At its size, the gap in r²SCAN+rVV10 is typically 20 to 40% too narrow, by our tests, and can be under half the real one."], "on_the_method": {"known_error": "On compounds with a large volume per atom in our tests, it missed measured formation enthalpies by 0.06 eV per atom and volumes by 1.7% on average. Its competing phases and elements may have used any of our builds. Put on one zero, their energies agreed within 0.13 meV per atom in nine of ten, but about one magnetic run in fifty ended in another state."}}, "run_times": {"relaxation_and_ground_state": ["The learned potential PET-MAD, first guess at the structure, which DFT may not use (9 atoms): 11 s on 4 vCPUs (AMD EPYC).", "r²SCAN+rVV10 single point, 2 runs (9 atoms, 30 k-points, spin-polarised): 13 s each on 4 vCPUs (Intel Xeon).", "r²SCAN+rVV10 relaxation, 3 runs (9 atoms): from 8 s (30 k-points, 4 steps) to 15 s (72 k-points, 7 steps) on 16 vCPUs (Intel Xeon), summing to 34 s.", "r²SCAN+rVV10 single point with band energies (9 atoms, 72 k-points, bands at 113 k-points): 12 s on 16 vCPUs (Intel Xeon).", "r²SCAN+rVV10 single point with band energies (9 atoms, 72 k-points, bands at 10 k-points): 19 s on 4 vCPUs (Intel Xeon).", "Together these used 16 vCPU-minutes."]}}